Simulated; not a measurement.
{"formula": "Cs4KF5", "space_group": "I4/m", "property": "refractive index and optical absorption", "method": {"name": "r²SCAN by independent particles, moved to HSE06's gap, without excitons, local fields, phonons or spin–orbit coupling", "program": "dft", "known_error": "In our tests on 54 crystals with direct gaps over 1.2 eV, it missed the refractive index measured below the gap by 3% on average, while Abbe numbers were about a quarter too high, and absorption near the edge was often only half the measured."}, "notes": ["The onsets rest on HSE06's gap, which is too narrow in such halides, and leave out excitons, which lower a real edge and so take back part of that error. In our tests on five, that gap lay from 1.5 eV under the measured edge of absorption to 0.3 above it.", "The remaining notes are on the crystal's structure and ground state.", "The gap of a halide in r²SCAN is typically 25 to 35% too narrow, by our tests."], "values": {"refractive_index_at_long_wavelengths": 1.5, "electronic_permittivity": 2.26, "refractive_index_at_589_nm": 1.51, "birefringence_at_long_wavelengths": 0.0, "birefringence_at_589_nm": 0.0, "abbe_number": 77, "onset_of_direct_absorption_at_1_per_μm_eV": 7.65, "onset_above_band_gap_eV": 0.33, "onset_of_direct_absorption_at_10_per_μm_eV": 8.34, "direct_absorption_at_589_nm_per_μm": 0, "efficiency_of_an_ideal_solar_cell_0.5_μm_thick_by_direct_absorption_percent": 0.0}, "structure": {"cell": {"a": 9.293, "c": 5.904}, "sites": [["Cs", "8h", 0.2015, 0.4024, 0], ["K", "2a", 0, 0, 0], ["F", "2b", 0, 0, 0.5], ["F", "8h", 0.0926, 0.7237, 0]], "relaxed_in": "r²SCAN", "starting_structure": "a calculated one from the Alexandria database"}, "ground_state": {"method": "r²SCAN", "program": "dft", "energy_above_hull_meV_per_atom": 17, "magnetic_order": "none"}, "notes_on_the_results": {"notes": ["Every transition is moved up by 1.15 eV, which makes the least direct gap 7.43 eV, as in HSE06. The band gap in HSE06 is 7.32 eV, and without phonons nothing is absorbed between the two.", "The transition across r²SCAN's least direct gap, at Γ, is forbidden or nearly so: its Kane energy 2|p|²/m is under 0.01 eV. The first transition at that point whose mean Kane energy is 1 eV or more lies 0.18 eV higher.", "The polarisations' onsets lie close together: their spread, from where one reaches 1 per μm to where all do, is 0.02 eV.", "Up to 14 eV, the mean ε₂, smoothed by 0.1 eV, has a peak of 1.7 at 10.9 eV."]}, "run_times": {"this_property": ["HSE06 single point with band energies (10 atoms, 24 k-points, bands at 1 k-point): 10 s on 16 vCPUs (Intel Xeon).", "r²SCAN single point with independent-particle optics (10 atoms, 81 k-points, 91 bands, k·p interpolation between the k-points): 33 s on 4 vCPUs (Intel Xeon).", "r²SCAN single point with independent-particle optics (10 atoms, 81 k-points, 1 k-point for the optics, 30 empty bands): 11 s on 4 vCPUs (Intel Xeon).", "Together these used 5.6 vCPU-minutes."]}}